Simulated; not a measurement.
{"formula": "Rb6Mn3Cl14", "space_group": "P3", "property": "relaxed structure and formation energy", "method": {"name": "r²SCAN+U+rVV10 (U = 1.7 eV on Mn)", "program": "dft", "known_error": "On oxides and halides with a U in our tests, it missed measured formation enthalpies by 0.03 eV per atom and volumes by 2% on average. Its competing phases and elements may have used any of our builds. Put on one zero, their energies agreed within 0.13 meV per atom in nine of ten, but about one magnetic run in fifty ended in another state."}, "notes": ["A learned potential took the relaxation's first steps, and DFT finished it. No distortion of lower symmetry was looked for, except any that an order of spins or orbitals brings, so the crystal may be unstable against one.", "The hull is built from a list of measured and predicted phases of these elements, in the same method. Most of those were relaxed by a learned potential and then loosely by DFT, which in a few left the potential's cell as it was.", "The energies of the metals with a U, and of O₂, F₂ and Cl₂, each have a shift that is fitted to measured formation enthalpies.", "A label such as Rb1 counts that element's sites, in the structure's order.", "The formation energy is relative to bcc Rb, Mn's fitted energy and Cl₂'s fitted energy.", "Our list of phases has no other structure of this formula, so none was compared.", "In our tests on five chlorides and bromides, the gap in r²SCAN with a U was up to 1.5 eV too narrow.", "r²SCAN+U+rVV10 can choose the wrong magnetic order, or give one to a crystal that really has none."], "caution": "Some of these results are doubtful; see the notes after them.", "structure": {"cell": {"a": 11.435, "c": 6.433}, "sites": [["Rb", "3d", 0.0449, 0.4683, 0], ["Rb", "3d", 0.2866, 0.2032, 0.4974], ["Mn", "1a", 0, 0, 0.0658], ["Mn", "1b", "1/3", "2/3", 0.5714], ["Mn", "1c", "2/3", "1/3", 0.7396], ["Cl", "1a", 0, 0, 0.7009], ["Cl", "1b", "1/3", "2/3", 0.2058], ["Cl", "3d", 0.0636, 0.218, 0.1948], ["Cl", "3d", 0.1862, 0.7395, 0.6989], ["Cl", "3d", 0.4782, 0.2665, 0.9452], ["Cl", "3d", 0.5428, 0.1453, 0.5354]], "relaxed_in": "r²SCAN+U+rVV10 (U = 1.7 eV on Mn)", "before_relaxation": {"source": "a calculated one from the Alexandria database", "space_group": "P3", "cell": {"a": 11.635, "c": 6.937}, "sites": [["Rb", "3d", 0.0478, 0.4617, 0], ["Rb", "3d", 0.2809, 0.2038, 0.5222], ["Mn", "1a", 0, 0, 0.0895], ["Mn", "1b", "1/3", "2/3", 0.575], ["Mn", "1c", "2/3", "1/3", 0.742], ["Cl", "1a", 0, 0, 0.7506], ["Cl", "1b", "1/3", "2/3", 0.2367], ["Cl", "3d", 0.0564, 0.2098, 0.2176], ["Cl", "3d", 0.1887, 0.7322, 0.7076], ["Cl", "3d", 0.4823, 0.2712, 0.9337], ["Cl", "3d", 0.543, 0.1492, 0.5529]]}}, "values": {"formation_energy_eV_per_atom": -1.828, "energy_above_hull_meV_per_atom": 60, "band_gap_eV": 0.37, "gap_is_direct": false, "least_direct_gap_eV": 0.4, "density_g_per_cm3": 2.68, "volume_Å3_per_atom": 31.68, "magnetic_order": "ferromagnetic", "kind_of_order_is_decided_in_this_method": false, "net_moment_μB_per_formula_unit": 13.0, "dimensions_of_bonding": 3, "is_polar": true, "nearest_neighbours_Å": {"Mn–Cl": 2.3, "Rb–Cl": 3.2}, "neighbours": {"Rb1": "8 Cl at 3.21 to 3.94 Å", "Rb2": "8 Cl (7 at 3.20 to 3.47 and 1 at 4.05 Å) and 2 Mn at 4.03 and 4.13 Å", "Mn1 and Mn2": "4 Cl at 2.35 to 2.37 Å [MnCl₄ tetrahedron]", "Mn3": "6 Cl (3 at 2.30 and 3 at 2.31 Å) [MnCl₆ octahedron]", "Cl1, Cl2, Cl3 and Cl4": "1 Mn at 2.35 to 2.37 Å and 3 Rb at 3.20 to 3.31 Å", "Cl5": "1 Mn at 2.31 Å and 4 Rb (3 at 3.30 to 3.47 and 1 at 4.05 Å)", "Cl6": "1 Mn at 2.30 Å and 4 Rb (2 at 3.32, 1 at 3.54 and 1 at 3.94 Å)"}, "lowest_mixture_of_other_formulas": [{"formula": "Rb2MnCl4", "space_group": "I4/mmm", "share_of_atoms": 0.609, "formation_energy_eV_per_atom": -2.027, "structure_is_from": "the Materials Project"}, {"formula": "Rb2MnCl6", "space_group": "Fm-3m", "share_of_atoms": 0.391, "formation_energy_eV_per_atom": -1.671, "structure_is_from": "the Materials Project"}], "energy_above_that_mixture_meV_per_atom": 60}, "notes_on_the_results": {"notes": ["The lowest orders that were compared lie within 1 meV per magnetic atom of each other, so in this method the crystal would order only below about 10 K, if at all, unless other pairs of spins couple more strongly.", "The magnetic order is undecided, since the lowest states are too close to rank with confidence.", "The gap depends on the order: in r²SCAN+U+rVV10 and on the same k-points, another state, with opposed spins and no net moment, has a gap that is 0.08 eV wider.", "Occupations of the d shells' natural orbitals, out of 1 for each spin, with U = 1.7 eV on Mn: Mn1, majority 1.00 × 2, 0.99 × 3 and minority 0.08, 0.07 × 2, 0.04 × 2; Mn2, majority 1.00 × 2, 0.99 × 3 and minority 0.08 × 3, 0.04 × 2; Mn3, majority 1.00 × 3, 0.64 × 2 and minority 0.31 × 2, 0.09 × 3.", "The electrons with a U may settle in several states, and this is the lowest that a search found in this cell.", "The band gap is indirect, from Γ to H. Both edges of the gap belong to the majority spin. The least direct gap within one spin lies at Γ."]}, "run_times": {"relaxation_and_ground_state": ["The learned potential PET-OMat, first guess at the structure, which DFT may not use (23 atoms): 8 s on 4 vCPUs (AMD EPYC).", "r²SCAN+U+rVV10 single point, 27 runs (spin-polarised): from 20 s (23 atoms, 36 k-points, light settings) to 2.0 min (46 atoms, 24 k-points, light settings) on 16 vCPUs (Intel Xeon), summing to 20 min.", "r²SCAN+U+rVV10 single point, 6 runs (23 atoms, 9 k-points, spin-polarised, light settings): 29 to 58 s each on 4 vCPUs (Intel Xeon), summing to 4.9 min.", "r²SCAN+U+rVV10 relaxation, 2 runs (23 atoms, 36 k-points, spin-polarised): 42 s (2 steps) and 68 s (7 steps) on 16 vCPUs (Intel Xeon).", "r²SCAN+U+rVV10 search for the lowest filling of the orbitals (23 atoms, 9 k-points, spin-polarised, light settings): 1.9 min on 4 vCPUs (Intel Xeon).", "r²SCAN+U+rVV10 single point with band energies, 2 runs (23 atoms, 72 k-points, spin-polarised): 42 s (bands at 20 k-points) and 64 s (bands at 39 k-points) on 16 vCPUs (Intel Xeon).", "Together these used 6.8 vCPU-hours."]}}